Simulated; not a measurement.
{"formula": "FeCuZn", "space_group": "Pbcm", "property": "Bader charges", "method": {"name": "r²SCAN, with Bader's analysis of the density", "program": "our DFT code", "known_error": "In our tests on over 100 crystals, our DFT code's and VASP's mean charges of an element differed by 0.01 e in the median, and by about 0.3 e at most, in perchlorates, where our DFT code's match a calculation with all the electrons."}, "notes": ["A Bader charge is not an oxidation state: in a salt it's usually smaller, and in an alloy it also counts how the atoms share the space.", "Our own script averages the atoms' charges, and gives any maximum of the density on a bond between two like atoms of a non-metal or metalloid to those atoms.", "Electrons between the atoms, as in an electride, count as an atom's unless the density has a maximum there.", "The remaining notes are on the crystal's structure and ground state.", "r²SCAN puts the magnetic metals Cr, Fe and Co too low in energy beside many of their compounds, so one that has been made can seem unstable, most of all where that element is among its competing phases.", "r²SCAN can give a metal moments that are too large, or that the real one lacks, and can choose the wrong order."], "structure": {"cell": {"a": 8.044, "b": 4.332, "c": 4.223}, "sites": [["Fe", "4d", 0.0748, 0.0645, 0.25], ["Cu", "4d", 0.4183, 0.0716, 0.25], ["Zn", "4d", 0.256, 0.5642, 0.25]], "relaxed_in": "r²SCAN", "starting_structure": "a calculated one from the Alexandria database"}, "values": {"mean_charges_e": {"Fe": 0.06, "Cu": -0.13, "Zn": 0.06}, "mean_basin_volumes_Å3": {"Fe": 12.2, "Cu": 12.2, "Zn": 12.3}}, "ground_state": {"method": "r²SCAN", "program": "our DFT code", "energy_above_hull_meV_per_atom": 66, "magnetic_order": "antiferromagnetic"}, "run_times": {"this_property": ["Our DFT code, r²SCAN single point with Bader charges (24 atoms, 288 k-points, spin-polarised): 2.2 min on 16 vCPUs (Intel Xeon)."]}}